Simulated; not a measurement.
{"formula": "Sc2S", "space_group": "P6_3mc", "property": "band gap", "method": {"name": "HSE06, without phonons or spin–orbit coupling", "program": "dft", "known_error": "In our tests HSE06 left no gap in two magnets that are measured to have one of about 1 eV or more."}, "notes": ["The calculation keeps the crystal's symmetry, so it could miss a gap that needs orbitals or charges to order, or atoms to pair."], "caution": "The crystal's structure or ground state is in some doubt; see the notes after the results.", "values": {"band_gap_eV": 0.0, "sizes_of_the_largest_moments_within_atomic_spheres_μB": {"Sc": 0.13}}, "structure": {"cell": {"a": 3.54, "c": 11.445}, "sites": [["Sc", "2a", 0, 0, 0], ["Sc", "2b", "1/3", "2/3", 0.232], ["S", "2b", "1/3", "2/3", 0.8658]], "relaxed_in": "r²SCAN", "starting_structure": "a calculated one from the Alexandria database"}, "ground_state": {"method": "r²SCAN", "program": "dft", "energy_above_hull_meV_per_atom": 36, "band_gap_eV": 0.0, "magnetic_order": "ferromagnetic", "kind_of_order_is_decided_in_this_method": false}, "notes_on_the_results": {"notes": ["Neither spin has a gap at the Fermi level in HSE06.", "The remaining notes are on the crystal's structure and ground state.", "Another structure of this formula, one from OQMD in space group P4/nmm, lies 16 meV per atom below the crystal.", "The magnetic order is undecided, since the lowest states are too close to rank with confidence. DFT often gives a metal weak moments that the real one lacks, so this one's may not be real."]}, "run_times": {"this_property": ["HSE06 single point with band energies (6 atoms, 192 k-points, bands at 6 k-points, spin-polarised): 2.6 min on 16 vCPUs (AMD EPYC)."]}}